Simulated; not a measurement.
{"formula": "Ti2VSe4", "space_group": "C2/m", "property": "altermagnetism and spin splitting", "method": {"name": "r²SCAN", "program": "dft", "known_error": "Its classing of a given order agreed with a second analysis for all 137 antiferromagnets in our tests, so it is as sure as the calculated order and structure."}, "notes": ["The remaining notes are on the crystal's structure and ground state.", "r²SCAN can choose the wrong magnetic order, or give one to a crystal that really has none."], "caution": "The crystal's structure or ground state is in some doubt; see the notes after the results.", "structure": {"cell": {"a": 13.615, "b": 3.606, "c": 6.385, "beta": 116.82}, "sites": [["Ti", "4i", 0.2539, 0, 0.2896], ["V", "2a", 0, 0, 0], ["Se", "4i", 0.115, 0, 0.4508], ["Se", "4i", 0.3665, 0, 0.028]], "relaxed_in": "r²SCAN", "starting_structure": "a calculated one from the Materials Project"}, "values": {"is_altermagnet": false, "largest_spin_moment_within_a_sphere_μB": 2.23}, "ground_state": {"method": "r²SCAN", "program": "dft", "energy_above_hull_meV_per_atom": 0, "magnetic_order": "antiferromagnetic"}, "notes_on_the_results": {"notes": ["In the calculated order, spins are opposed in all of the Ti–V pairs at 3.10 Å and in 1/4 of the Ti–Ti pairs at 3.28 Å. The real crystal's pattern can be another.", "It isn't an altermagnet, since a translation takes one spin's atoms to the other's, which makes the two spins' bands the same at every k-point. None of the orders that were searched is one.", "The remaining notes are on the crystal's structure and ground state.", "Learned potentials relaxed some other structures of this formula and put them higher, and DFT didn't calculate them, so one may still be lower.", "In its magnetic order, a distortion shifts atoms by up to 0.10 Å, which is averaged out in the structure that is given.", "Calculated moments can open a gap as narrow as this crystal's in one that is really a metal, as r²SCAN's do in TaSe₂, though a real gap may also be wider."]}}